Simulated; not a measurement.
{"formula": "La5Ir2Sb", "space_group": "I4/mcm", "property": "Bader charges", "method": {"name": "r²SCAN, with Bader's analysis of the density", "program": "our DFT code", "known_error": "In our tests on over 100 crystals, our DFT code's and VASP's mean charges of an element differed by 0.01 e in the median, and by about 0.3 e at most, in perchlorates, where our DFT code's match a calculation with all the electrons."}, "notes": ["Sites are numbered by element in the order of the structure's list, and are given only where an element's atoms differ by 0.05 e or more.", "A Bader charge is not an oxidation state: in a salt it's usually smaller, and in an alloy it also counts how the atoms share the space.", "Our own script averages the atoms' charges, and gives any maximum of the density on a bond between two like atoms of a non-metal or metalloid to those atoms.", "Electrons between the atoms, as in an electride, count as an atom's unless the density has a maximum there.", "The values leave out spin–orbit coupling."], "caution": "The crystal's structure or ground state is in some doubt; see the notes after the results.", "structure": {"cell": {"a": 8.178, "c": 13.947}, "sites": [["La", "4c", 0, 0, 0], ["La", "16l", 0.1586, 0.6586, 0.133], ["Ir", "8h", 0.3579, 0.8579, 0], ["Sb", "4a", 0, 0, 0.25]], "relaxed_in": "r²SCAN", "starting_structure": "a calculated one from the Alexandria database"}, "values": {"mean_charges_e": {"La": 1.2, "Ir": -2.09, "Sb": -1.8}, "charges_of_unlike_sites_e": {"La1": 1.24, "La2": 1.19}, "mean_basin_volumes_Å3": {"La": 25.5, "Ir": 31.7, "Sb": 42.5}}, "ground_state": {"method": "r²SCAN", "program": "our DFT code", "energy_above_hull_meV_per_atom": 23, "magnetic_order": "ferromagnetic", "kind_of_order_is_decided_in_this_method": false}, "notes_on_the_results": {"notes": ["The remaining notes are on the crystal's structure and ground state.", "DFT often gives a metal weak moments that the real one lacks, so this one's may not be real."]}, "run_times": {"this_property": ["Our DFT code, r²SCAN single point with Bader charges (16 atoms, 200 k-points, spin-polarised): 50 s on 16 vCPUs (AMD EPYC)."]}}